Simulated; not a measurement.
{"formula": "CdSe", "space_group": "I4/m", "property": "electric field gradients and quadrupole couplings", "method": {"name": "r²SCAN+rVV10", "program": "dft", "known_error": "In our tests on 74 crystals, 83 quadrupole couplings of various elements lay typically 10% from the measured ones, and within 25% four times in five, though small ones can be far off."}, "notes": ["The gradients are for atoms at rest. Vzz is the tensor's principal value of largest size.", "The remaining notes are on the crystal's structure and ground state.", "The gap in r²SCAN+rVV10 is typically 20 to 30% too narrow, by our tests."], "caution": "Some of these results are doubtful; see the notes after them.", "structure": {"cell": {"a": 11.184, "c": 4.316}, "sites": [["Cd", "8h", 0.1218, 0.3002, 0], ["Se", "8h", 0.1083, 0.7238, 0]], "relaxed_in": "r²SCAN+rVV10", "starting_structure": "a calculated one from the Alexandria database"}, "values": {"sites": {"Cd": {"Vzz_1e21_V_per_m2": 8.95, "asymmetry": 0.34, "Vzz_axis": "at right angles to c"}, "Se": {"Vzz_1e21_V_per_m2": 6.93, "asymmetry": 0.97}}}, "ground_state": {"method": "r²SCAN+rVV10", "program": "dft", "energy_above_hull_meV_per_atom": 133, "magnetic_order": "none"}, "notes_on_the_results": {"notes": ["Where the asymmetry is near 1, Vzz's sign and axis say little.", "The remaining notes are on the crystal's structure and ground state.", "The crystal lies 133 meV per atom above another structure of this formula, a measured one (COD 9016056) in space group P6_3mc."]}, "run_times": {"this_property": ["r²SCAN+rVV10 single point with electric field gradients (8 atoms, 160 k-points): 17 s on 4 vCPUs (AMD EPYC)."]}}